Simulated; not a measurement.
{"material": "amorphous SiO₂/largely crystalline HfO₂ with an oxide layer of 50% Ra and 50% Th", "family": "dipole layers between amorphous silica and largely crystalline hafnia", "design": {"dopant": "Ra", "codopant": "Th", "share": 50}, "added_cations_1e14_per_cm2": {"Ra": 3.63, "Th": 3.63}, "method": "Learned potentials made this structure. NEP89 quenched the two films, and PET-MAD relaxed them, and then, with every mass set to 25 u, melted the middle of the stack at 5000 K, held it at 3200 K for 4.5 ps, cooled it to 1400 K in 9 ps and then to 100 K, and relaxed it. r²SCAN at 500 eV (PAW, Γ point, dipole correction) then relaxed it for up to 12 steps, towards 0.12 eV/Å. Atoms tagged 0 stayed where the potentials put them, and those tagged 2 moved as one body. The undoped stacks' and crystalline oxides' values were calculated beforehand in the DFT code, with the same PAW files. A threshold shift is the vacuum step of a blank, which is the same stack with a layer of HfO₂, less this stack's.", "check_against_measurements": "This method missed its check: for six elements, differences between mean shifts were 0.32 V off, where 0.25 was allowed and predicting no change gives 0.44. That supports a large change's direction, and not its size. The other quantities are unchecked. No measured shift was compared for Ra. No measured shift was compared for Th.", "limits": "There is no silicon channel, gate metal or fixed charge, and the layer was put at the interface by hand. The potentials have no explicit long-range electrostatics. PET-MAD's energies favour large dipoles more than r²SCAN's do, so it probably exaggerates differences between layers. The slab's free faces can set its gap. The melt's height is fixed by an assumed volume for each oxide, which the added thickness mostly repeats.", "note": "This is one small glass. Its step scatters from glass to glass by 0.6 to 1.2 V, depending on the layer, so only the mean of many is a prediction. A state's shares are as the DFT code divides it among the atoms, and another division would give other shares.", "zero_of_the_shifts": "The blank only adds HfO₂ to HfO₂, which should shift nothing, yet its vacuum step lies 0.26 ± 0.05 V from that of the stack with no layer, for an unknown cause. So the zero of these shifts is unsure by about that much, and those from the blank were mostly more negative than the measured ones.", "threshold_shift_of_all_cells_V": {"mean": -0.759, "standard_error": 0.076, "cells": 128, "mean_from_the_stack_with_no_layer": -0.494}, "r2SCAN": {"vacuum_step_hafnia_less_silica_eV": -1.453, "slab_gap_eV": 4.268, "highest_filled_state_shares": {"O": 0.95, "Si": 0.04, "Hf": 0.0, "Th": 0.01, "Ra": 0.0}, "lowest_empty_state_shares": {"O": 0.53, "Si": 0.01, "Hf": 0.35, "Th": 0.07, "Ra": 0.03}, "threshold_shift_V": -0.338, "largest_force_left_eV_per_angstrom": 0.08, "dopants": {"Ra": {"effective_coordination_number": 6.74, "oxygen_bond_angstrom": 2.872, "share_of_its_oxygens_on_Si": 0.48, "share_of_its_oxygens_on_Hf": 0.52}, "Th": {"effective_coordination_number": 5.61, "oxygen_bond_angstrom": 2.339, "share_of_its_oxygens_on_Si": 0.41, "share_of_its_oxygens_on_Hf": 0.59}}, "Si_O_Si_bridges": 41, "oxygens_on_one_Si": 13, "O_O_bonds": 0}, "structure_from_the_learned_potentials": {"cell_angstrom": [10.5, 10.5, 30.0], "elements": "O O Si O Si O Si O O O O Si O Si O O Si O O O O O O Si O O O O Si O O O Si Si Si O O Si O O Si O Si O O Si Si O O Si O Si Si O Si Si O O O O O O O O O O O Si O O Si Si Hf O O Hf O Hf Hf O O O O O O Hf O Hf O O O O O Hf Hf O Hf Hf O O Hf Hf O O Hf Hf Hf O O Hf O Hf O O O O O O Hf Hf O O O Hf O Hf O O O O O O O O O O O O Hf O O O Hf Hf O O O O Th Ra O O Th Th O Ra Th O O Ra Ra O O O", "tags": "11100011000100101010111111001111011110100100110001010000101110011011010122222211221222221121222212211121121121211122221212121121112111112112112111111111111111111111", "positions_angstrom": [[5.031, 3.913, 9.736], [2.304, 4.626, 10.002], [2.052, 7.241, 13.35], [10.055, 2.446, 9.068], [4.059, 4.326, 6.118], [10.076, 6.903, 7.909], [2.435, 6.216, 10.441], [6.195, 4.776, 14.301], [9.13, 8.247, 6.031], [6.52, 6.773, 7.872], [8.006, 0.011, 5.963], [5.733, 9.8, 10.918], [5.602, 4.932, 6.052], [1.937, 6.441, 5.81], [1.361, 7.285, 9.848], [5.473, 0.71, 6.7], [9.408, 7.314, 13.17], [7.048, 4.171, 8.104], [6.348, 7.325, 15.048], [9.766, 10.467, 7.816], [9.096, 0.303, 10.213], [5.858, 8.363, 10.168], [5.016, 0.362, 9.859], [3.487, 0.888, 9.619], [3.281, 0.726, 13.008], [2.826, 6.667, 14.6], [3.003, 5.303, 5.272], [2.064, 6.485, 7.435], [7.158, 5.926, 14.815], [8.578, 6.234, 14.095], [9.454, 4.944, 9.85], [0.444, 7.038, 13.699], [3.913, 1.186, 6.544], [8.513, 6.175, 10.385], [6.638, 4.121, 9.673], [3.893, 6.329, 9.681], [7.638, 2.999, 10.243], [9.46, 9.825, 6.326], [7.026, 5.489, 10.503], [7.665, 1.368, 8.157], [1.809, 9.397, 6.067], [8.235, 7.553, 9.591], [6.841, 5.403, 7.049], [6.835, 9.361, 8.076], [5.791, 3.501, 16.904], [9.27, 3.364, 10.244], [6.793, 7.977, 8.931], [0.389, 10.054, 5.542], [3.007, 0.001, 5.834], [2.601, 2.156, 12.181], [3.948, 2.685, 5.825], [3.748, 4.746, 9.174], [1.074, 7.456, 8.27], [0.328, 6.162, 5.505], [9.141, 1.09, 8.832], [9.542, 6.713, 6.383], [1.118, 1.556, 12.256], [3.537, 4.511, 7.598], [3.217, 2.127, 10.664], [9.287, 6.618, 11.728], [9.611, 2.978, 11.758], [3.166, 1.264, 7.99], [1.465, 8.93, 7.63], [2.102, 8.83, 12.844], [2.392, 6.358, 12.032], [2.218, 7.992, 5.305], [2.916, 3.39, 13.132], [3.106, 0.672, 14.806], [8.254, 5.712, 6.269], [2.623, 10.213, 10.512], [6.946, 0.243, 7.206], [3.084, 9.815, 12.035], [9.783, 9.006, 24.291], [2.78, 2.508, 22.722], [8.028, 4.912, 24.718], [8.032, 1.098, 23.203], [9.778, 2.511, 22.719], [4.53, 1.098, 23.206], [4.231, 5.523, 19.195], [7.966, 1.394, 21.159], [2.78, 7.756, 22.706], [1.031, 10.15, 24.723], [2.598, 9.454, 18.621], [8.034, 10.155, 24.724], [9.782, 5.229, 22.903], [6.282, 9.007, 24.295], [6.28, 10.483, 22.914], [1.033, 6.344, 23.186], [4.489, 6.036, 17.128], [8.163, 6.467, 21.082], [4.528, 10.154, 24.728], [0.435, 3.866, 20.315], [9.786, 7.757, 22.703], [2.782, 3.762, 24.304], [6.281, 3.765, 24.299], [8.029, 2.469, 24.675], [2.908, 2.728, 20.547], [9.78, 3.763, 24.301], [9.783, 10.483, 22.907], [9.783, 10.464, 20.054], [10.157, 1.081, 16.01], [6.216, 7.023, 17.127], [4.533, 2.467, 24.679], [6.722, 1.634, 18.862], [6.355, 7.686, 20.626], [1.031, 1.097, 23.201], [9.74, 5.537, 20.019], [6.234, 6.386, 19.044], [1.031, 7.708, 24.662], [9.889, 8.439, 20.771], [1.032, 4.906, 24.719], [3.051, 8.245, 20.478], [6.591, 8.942, 17.454], [10.196, 1.976, 18.562], [6.281, 5.23, 22.898], [8.034, 7.714, 24.657], [6.276, 2.509, 22.719], [2.783, 5.227, 22.905], [1.124, 0.175, 19.167], [8.032, 6.347, 23.184], [1.273, 9.221, 20.734], [4.533, 4.911, 24.72], [4.848, 3.895, 20.298], [2.781, 9.005, 24.294], [4.884, 8.994, 20.174], [9.749, 2.234, 20.569], [1.027, 2.464, 24.676], [4.484, 6.568, 21.039], [2.786, 6.888, 19.11], [1.541, 0.746, 15.201], [6.283, 7.76, 22.705], [0.644, 6.57, 21.07], [2.368, 1.791, 18.772], [4.503, 1.477, 20.963], [10.447, 10.089, 17.446], [10.199, 3.032, 16.239], [4.535, 7.713, 24.657], [7.81, 9.004, 20.392], [6.334, 2.552, 20.605], [2.781, 10.481, 22.91], [9.768, 7.475, 19.068], [2.669, 4.234, 19.125], [4.532, 6.346, 23.184], [1.02, 3.594, 17.975], [2.176, 4.176, 16.407], [8.18, 1.17, 16.708], [8.192, 3.706, 19.887], [9.05, 8.852, 13.259], [9.584, 0.516, 12.236], [1.455, 7.55, 16.944], [9.202, 1.068, 14.288], [4.597, 9.297, 12.043], [7.864, 3.379, 17.46], [8.146, 10.264, 18.516], [7.571, 5.638, 16.422], [0.34, 4.061, 13.814], [4.159, 4.241, 15.355], [3.951, 1.949, 15.315], [10.069, 4.959, 18.073], [6.478, 9.858, 14.336], [4.504, 0.478, 17.765], [6.921, 10.37, 11.809], [1.19, 1.44, 21.02], [3.898, 9.872, 15.27]]}, "structure_after_r2SCAN": {"cell_angstrom": [10.5, 10.5, 30.0], "elements": "O O Si O Si O Si O O O O Si O Si O O Si O O O O O O Si O O O O Si O O O Si Si Si O O Si O O Si O Si O O Si Si O O Si O Si Si O Si Si O O O O O O O O O O O Si O O Si Si Hf O O Hf O Hf Hf O O O O O O Hf O Hf O O O O O Hf Hf O Hf Hf O O Hf Hf O O Hf Hf Hf O O Hf O Hf O O O O O O Hf Hf O O O Hf O Hf O O O O O O O O O O O O Hf O O O Hf Hf O O O O Th Ra O O Th Th O Ra Th O O Ra Ra O O O", "tags": "11100011000100101010111111001111011110100100110001010000101110011011010122222211221222221121222212211121121121211122221212121121112111112112112111111111111111111111", "positions_angstrom": [[4.992, 3.824, 9.714], [2.177, 4.533, 9.874], [1.832, 7.138, 13.284], [10.055, 2.446, 9.068], [4.059, 4.326, 6.118], [10.076, 6.903, 7.909], [2.281, 6.078, 10.448], [5.899, 4.996, 14.445], [9.13, 8.247, 6.031], [6.52, 6.773, 7.872], [8.006, 0.011, 5.963], [5.639, 9.832, 10.932], [5.602, 4.932, 6.052], [1.937, 6.441, 5.81], [1.328, 7.249, 9.842], [5.473, 0.71, 6.7], [9.177, 7.378, 13.29], [7.048, 4.171, 8.104], [6.034, 7.614, 15.055], [9.766, 10.467, 7.816], [8.983, 0.254, 10.165], [5.844, 8.402, 10.17], [4.972, 0.407, 9.862], [3.414, 0.832, 9.599], [2.948, 0.682, 13.004], [2.657, 6.56, 14.505], [3.003, 5.303, 5.272], [2.064, 6.485, 7.435], [6.826, 6.192, 14.939], [8.307, 6.396, 14.284], [9.418, 4.968, 9.926], [0.243, 7.114, 13.771], [3.913, 1.186, 6.544], [8.421, 6.156, 10.462], [6.6, 4.078, 9.666], [3.813, 6.21, 9.838], [7.638, 2.994, 10.256], [9.46, 9.825, 6.326], [6.938, 5.455, 10.5], [7.665, 1.368, 8.157], [1.809, 9.397, 6.067], [8.205, 7.524, 9.631], [6.841, 5.403, 7.049], [6.835, 9.361, 8.076], [5.212, 3.764, 17.009], [9.277, 3.362, 10.249], [6.793, 7.977, 8.931], [0.389, 10.054, 5.542], [3.007, 0.001, 5.834], [2.129, 1.974, 12.017], [3.948, 2.685, 5.825], [3.693, 4.672, 9.194], [1.074, 7.456, 8.27], [0.328, 6.162, 5.505], [9.141, 1.09, 8.832], [9.542, 6.713, 6.383], [0.845, 1.023, 11.893], [3.537, 4.511, 7.598], [2.976, 2.038, 10.606], [9.052, 6.588, 11.883], [9.647, 2.96, 11.742], [3.166, 1.264, 7.99], [1.465, 8.93, 7.63], [2.047, 8.66, 12.721], [1.998, 6.125, 12.026], [2.218, 7.992, 5.305], [2.238, 3.246, 12.932], [2.594, 0.902, 14.766], [8.254, 5.712, 6.269], [2.631, 10.07, 10.402], [6.946, 0.243, 7.206], [2.929, 9.78, 11.99], [9.204, 9.546, 24.349], [2.2, 3.048, 22.78], [7.449, 5.452, 24.776], [7.453, 1.638, 23.26], [9.198, 3.051, 22.777], [3.951, 1.638, 23.264], [3.679, 5.998, 19.23], [7.422, 1.966, 21.268], [2.2, 8.296, 22.764], [0.452, 10.69, 24.781], [2.056, 9.956, 18.727], [7.455, 10.695, 24.781], [9.202, 5.769, 22.961], [5.703, 9.547, 24.353], [5.701, 11.023, 22.971], [0.454, 6.884, 23.244], [3.973, 6.391, 17.134], [7.597, 6.995, 21.13], [3.949, 10.694, 24.786], [-0.239, 4.457, 20.496], [9.207, 8.297, 22.761], [2.202, 4.302, 24.362], [5.701, 4.305, 24.357], [7.45, 3.009, 24.733], [2.359, 3.209, 20.595], [9.2, 4.303, 24.359], [9.203, 11.023, 22.965], [9.188, 10.975, 20.046], [9.655, 1.476, 15.952], [5.69, 7.391, 17.119], [3.953, 3.007, 24.737], [6.284, 1.946, 18.931], [5.757, 8.195, 20.683], [0.452, 1.637, 23.259], [9.192, 6.105, 19.987], [5.653, 6.928, 19.076], [0.452, 8.248, 24.719], [9.296, 8.986, 20.841], [0.452, 5.446, 24.777], [2.447, 8.738, 20.464], [6.018, 9.339, 17.342], [9.687, 2.53, 18.633], [5.702, 5.77, 22.956], [7.455, 8.254, 24.715], [5.697, 3.049, 22.776], [2.204, 5.767, 22.963], [0.571, 0.677, 19.225], [7.453, 6.887, 23.242], [0.69, 9.759, 20.811], [3.953, 5.451, 24.777], [4.325, 4.337, 20.266], [2.202, 9.545, 24.351], [4.292, 9.488, 20.252], [9.173, 2.797, 20.61], [0.448, 3.004, 24.734], [3.901, 7.042, 21.086], [2.27, 7.382, 19.075], [1.023, 1.24, 15.031], [5.704, 8.3, 22.763], [0.048, 7.149, 21.076], [1.836, 2.279, 18.844], [3.949, 1.956, 21.024], [10.012, 10.589, 17.441], [9.626, 3.419, 16.266], [3.956, 8.253, 24.715], [7.184, 9.545, 20.449], [5.766, 2.946, 20.617], [2.202, 11.021, 22.968], [9.083, 8.132, 19.087], [2.06, 4.749, 19.261], [3.952, 6.886, 23.242], [0.537, 4.059, 17.975], [1.775, 4.345, 16.424], [7.684, 1.495, 16.701], [7.603, 4.191, 19.802], [8.833, 8.913, 13.351], [9.169, 0.525, 12.248], [1.319, 8.162, 16.753], [8.688, 1.283, 14.27], [4.498, 9.402, 12.074], [7.363, 3.675, 17.503], [7.682, 10.501, 18.434], [7.093, 5.964, 16.592], [0.019, 4.243, 13.833], [3.775, 4.46, 15.416], [3.609, 2.098, 15.183], [9.734, 5.533, 18.106], [6.017, 10.261, 14.448], [4.012, 0.968, 17.819], [6.799, 10.451, 11.836], [0.612, 1.978, 21.075], [3.087, 10.043, 15.456]]}, "run_times": ["melt and quench of 2 cells with the learned potential PET-MAD, 64 runs (164 atoms): 2,146 to 8,077 s each on 4 vCPUs (AMD EPYC, Intel Xeon).", "r²SCAN relaxation, 128 runs (164 atoms): 296 to 2,464 s each on 16 vCPUs (AMD EPYC, Intel Xeon).", "HSE06 single point, 4 runs (164 atoms): 992 to 1,272 s each on 16 vCPUs (Intel Xeon)."]}